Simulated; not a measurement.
{"formula": "ZrTi2Ru3", "space_group": "P4/mmm", "property": "orbital make-up of the electronic states", "method": {"name": "r²SCAN, with Löwdin's projections of the states", "program": "our DFT code", "known_error": "In our tests on 61 crystals, our DFT code and VASP agreed within 0.05 eV on a centre and 1 point on a share nine times in ten, but another choice of orbitals often changes a share by 10 to 60% of itself, and typically moves a centre by 0.1 eV, or by 0.3 for an early metal's d and 0.7 for a metal's p."}, "notes": ["Our DFT code projects the states on free atoms' orbitals, made orthogonal by Löwdin's method, and our own script averages over energy, so counts and shares are approximate.", "A shell's centre is the mean energy of the middle 80% of its filled states, over all its element's atoms, and its marks are the means around their 10% and 90% points. Its count includes its share of the bonds, so a formally empty shell has one too.", "Energies are from the Fermi level, and states are counted down to −12 eV, or −17 for Zr 4d and Ti 3d. A shell may have gaps between its marks, so its centre is a mean and needn't be a level. Weight in a distant band can pull a mark far out, and the centre too.", "Densities of states are of both spins, and are converged to about 5%, except beside narrow peaks and in dips. Those at the Fermi level are averaged over about 0.1 eV, so beside a steep edge they take in its tail.", "The rest of the states lies in shells that aren't named, such as most elements' outer s, or in no orbital, as between the atoms. Most metals' empty p shells aren't projected on, so their neighbours' counts and shares take in part of that weight."], "values": {"filled_shells": {"Zr 4d": {"electrons_per_atom": 3.0, "centre_eV": -3.02, "lower_mark_eV": -4.7, "upper_mark_eV": -1.0}, "Ti 3d": {"electrons_per_atom": 2.7, "centre_eV": -2.71, "lower_mark_eV": -4.4, "upper_mark_eV": -1.0}, "Ru 4d": {"electrons_per_atom": 7.4, "centre_eV": -2.94, "lower_mark_eV": -4.4, "upper_mark_eV": -1.5}}, "states_at_the_fermi_level_per_eV_per_atom": 0.24, "mean_states_per_eV_per_atom_in_ranges_from_the_fermi_level": {"−1.5 to 0 eV": 0.52, "−0.3 to 0 eV": 0.24, "0 to 0.3 eV": 0.24, "0 to 1.5 eV": 1.23}, "shares_at_the_fermi_level_percent": {"Ti 3d": 35, "Ru 4d": 28, "Zr 4d": 17, "the rest": 20}, "states_at_the_fermi_level_per_eV_per_atom_of_its_element": {"Zr 4d": 0.25, "Ti 3d": 0.25, "Ru 4d": 0.13}}, "structure": {"cell": {"a": 3.13, "c": 9.422}, "sites": [["Zr", "1a", 0, 0, 0], ["Ti", "2g", 0, 0, 0.3388], ["Ru", "1d", 0.5, 0.5, 0.5], ["Ru", "2h", 0.5, 0.5, 0.1796]], "relaxed_in": "r²SCAN", "starting_structure": "a calculated one from the Alexandria database"}, "ground_state": {"method": "r²SCAN", "program": "our DFT code", "energy_above_hull_meV_per_atom": 38, "magnetic_order": "none"}, "notes_on_the_results": {"notes": ["Within 1.5 eV of the Fermi level the density of states, per eV and atom and averaged over about 0.1 eV, is highest (2.08) at +1.00 eV. Within 1.5 eV of the Fermi level it is lowest (0.24) at −0.10 eV."]}, "run_times": {"this_property": ["Our DFT code, r²SCAN single point with density of states (6 atoms, 484 k-points, 3,087-point k-mesh for the density of states): 19 s on 4 vCPUs (AMD EPYC)."]}}